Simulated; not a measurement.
{"formula": "Y2AtCl2", "space_group": "C2/m", "property": "refractive index and optical absorption", "method": {"name": "r²SCAN+rVV10 by independent particles, moved to HSE06's gap, without excitons, local fields, phonons or spin–orbit coupling", "program": "dft", "known_error": "In our tests on 54 crystals with direct gaps over 1.2 eV, it missed the refractive index measured below the gap by 3% on average, while Abbe numbers were about a quarter too high, and absorption near the edge was often only half the measured."}, "notes": ["If p, d or f levels of At form a band edge, spin–orbit coupling mixes them, which can brighten a weak or forbidden transition, though not one that parity forbids.", "The onsets share the error of HSE06's gap. In our tests on 150 semiconductors to which it gave 1 to 4 eV, HSE06 missed the measured gap by 0.3 eV on average, and was up to about 1 eV too narrow in ionic ones.", "Coordinates of k are in the reciprocal axes of the conventional cell.", "The remaining notes are on the crystal's structure and ground state.", "Nearly all the compounds of At from which the hull is built are copies of like elements' compounds, so a missing competing phase is likelier than usual.", "Spin–orbit coupling, left out unless a result names it, is strong in At. In our r²SCAN tests it raised four astatides' formation energies by 0.2 eV per At atom, lowered KAtF₄'s by as much, and narrowed the astatides' gaps by up to 0.9 eV."], "caution": "Some of these results are doubtful; see the notes after them.", "structure": {"cell": {"a": 15.249, "b": 3.968, "c": 10.769, "beta": 116.59}, "sites": [["Y", "4i", 0.0917, 0, 0.4567], ["Y", "4i", 0.3718, 0, 0.2291], ["At", "4i", 0.1376, 0, 0.0158], ["Cl", "4i", 0.2747, 0, 0.3907], ["Cl", "4i", 0.4406, 0, 0.7345]], "relaxed_in": "r²SCAN+rVV10", "starting_structure": "a guess, made by putting other elements into another crystal's structure, with its cell estimated from like compounds, by learned potentials and a fit to DFT's volumes"}, "values": {"refractive_index_at_long_wavelengths": 2.84, "electronic_permittivity": 8.06, "refractive_index_at_589_nm": 2.2, "refractive_index_at_589_nm_by_polarisation": {"along b": 1.39, "at 7° from a": 1.99, "nearly perpendicular to the ab plane": 3.35}, "birefringence_at_long_wavelengths": 0.285, "birefringence_at_589_nm": 1.955, "abbe_number": null, "onset_of_direct_absorption_at_1_per_μm_eV": 1.33, "onset_above_band_gap_eV": 0.21, "onset_of_direct_absorption_at_10_per_μm_eV": 1.43, "direct_absorption_at_589_nm_per_μm": 28, "efficiency_of_an_ideal_solar_cell_0.5_μm_thick_by_direct_absorption_percent": 26.8}, "ground_state": {"method": "r²SCAN+rVV10", "program": "dft", "energy_above_hull_meV_per_atom": 4, "magnetic_order": "none"}, "notes_on_the_results": {"notes": ["Every transition is moved up by 0.35 eV, which makes the least direct gap 1.28 eV, as in HSE06. The band gap in HSE06 is 1.12 eV, and without phonons nothing is absorbed between the two.", "The transition across r²SCAN+rVV10's least direct gap, at a point near k = (0, 0.36, 0), is weak: its Kane energy 2|p|²/m is 0.05 eV, as a mean over polarisations. No transition at that point up to 3.0 eV higher has a mean Kane energy of 1 eV.", "The polarisations' onsets lie close together: their spread, from where one reaches 1 per μm to where all do, is 0.05 eV.", "Up to 8 eV, the mean ε₂, smoothed by 0.1 eV, has peaks of 9.6 at 1.8 eV, 5.4 at 2.6 eV, 4.8 at 4.8 eV and 5.0 at 6.8 eV.", "Light of 589 nm lies above the direct gap, so the index there is the real part of a complex one, which we haven't tested and which can change fast with the wavelength. The mean index rises by 0.0004 from 656 to 486 nm, for an Abbe number of 3256.1, which doesn't count, since the crystal absorbs at or near those wavelengths.", "Sunlight (AM1.5G) offers 43.8 mA/cm² above the band gap of 1.12 eV, of which a film 500 nm thick on a mirror, with no reflection at its front, absorbs 35.5 by direct transitions. With only the radiative loss of a perfect absorber with that gap, a film's efficiency would be 26.8%.", "The remaining notes are on the crystal's structure and ground state.", "At its size, the gap in r²SCAN+rVV10 is typically 20 to 40% too narrow, by our tests, and can be under half the real one."]}, "run_times": {"this_property": ["HSE06 single point with band energies (10 atoms, 54 k-points, bands at 10 k-points): 41 s on 16 vCPUs (Intel Xeon).", "r²SCAN+rVV10 single point with independent-particle optics, 2 runs (10 atoms, 108 k-points): 65 s (1 k-point for the optics, 37 empty bands) and 50 min (72 empty bands, k·p interpolation between the k-points) on 4 vCPUs (AMD EPYC).", "Together these used 3.6 vCPU-hours."]}}